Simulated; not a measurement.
{"formula": "Ca3Ce2PuN6", "space_group": "C2/m", "property": "Bader charges", "method": {"name": "r²SCAN, with Bader's analysis of the density", "program": "our DFT code", "known_error": "In our tests on over 100 crystals, our DFT code's and VASP's mean charges of an element differed by 0.01 e in the median, and by about 0.3 e at most, in perchlorates, where our DFT code's match a calculation with all the electrons."}, "notes": ["A Bader charge is not an oxidation state: in a salt it's usually smaller, and in an alloy it also counts how the atoms share the space.", "Our own script averages the atoms' charges, and gives any maximum of the density on a bond between two like atoms of a non-metal or metalloid to those atoms.", "The values leave out spin–orbit coupling.", "The remaining notes are on the crystal's structure and ground state.", "A partly filled 5f shell has several states in r²SCAN, and a calculation can end in one that is up to 0.1 eV per atom above the lowest, with another gap and another ranking of the magnetic orders.", "r²SCAN puts the filled 5f levels of plutonium too high and the empty ones too low, so the real gap may be much wider than r²SCAN's.", "With spin–orbit coupling a gap in r²SCAN is usually too narrow, so it needn't be nearer the real one than the gap without.", "r²SCAN can choose the wrong magnetic order, or give one to a crystal that really has none."], "caution": "The crystal's structure or ground state is in some doubt; see the notes after the results.", "values": {"mean_charges_e": {"Ca": 1.46, "Ce": 1.97, "Pu": 2.02, "N": -1.72}, "mean_basin_volumes_Å3": {"Ca": 12.6, "Ce": 16.6, "Pu": 16.9, "N": 16.3}}, "structure": {"cell": {"a": 6.14, "b": 10.638, "c": 6.046, "beta": 109.64}, "sites": [["Ca", "2a", 0, 0, 0], ["Ca", "4g", 0, 0.3334, 0], ["Ce", "4h", 0, 0.1678, 0.5], ["Pu", "2d", 0, 0.5, 0.5], ["N", "4i", 0.2489, 0, 0.7179], ["N", "8j", 0.2395, 0.3353, 0.7228]], "relaxed_in": "r²SCAN", "starting_structure": "a calculated one from the Alexandria database"}, "ground_state": {"method": "r²SCAN", "program": "our DFT code", "energy_above_hull_meV_per_atom": 0, "magnetic_order": "ferromagnetic", "kind_of_order_is_decided_in_this_method": false}, "notes_on_the_results": {"notes": ["The remaining notes are on the crystal's structure and ground state.", "The ground state's moments on plutonium are the spins alone, without the orbital moments that spin–orbit coupling brings. The real moments on plutonium, and their order, may be quite different, or they may vanish.", "The magnetic order is undecided, since the lowest states are too close to rank with confidence.", "The gap depends on the order: in r²SCAN and on the same k-points, another state, with opposed spins and no net moment, has a gap that is 0.08 eV wider."]}, "run_times": {"this_property": ["Our DFT code, r²SCAN single point with Bader charges (12 atoms, 6×6×6 k-mesh, spin-polarised): 30 s on 16 vCPUs (AMD EPYC)."]}}